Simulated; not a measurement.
{"formula": "MnB4", "space_group": "Pnnm", "property": "relaxed structure and ground state", "method": {"name": "LAK", "program": "VASP 6.6.1", "in_general": "The crystal is relaxed with density functional theory in VASP, a plane-wave PAW code, using LAK, a meta-GGA functional, with spin. DFT starts from a learned potential's guess (PET-MAD or PET-OMat) where that lies near the starting structure, and from the starting structure too where the guess goes far. A few collinear magnetic orders are tried wherever a moment survives, and the relaxation keeps the starting symmetry unless such an order lowers it. All this is at 0 K, for perfectly ordered crystals, without zero-point energy, spin–orbit coupling, a Hubbard U or long-range dispersion forces. VASP gives the energies, forces and stresses, and our own optimiser moves the atoms and the cell, with the stress corrected for the finite cutoff."}, "values": {"volume_Å3_per_atom": 7.35, "density_g_per_cm3": 4.44, "formation_energy_eV_per_atom": -0.099, "band_gap_eV": 0.0, "magnetic_order": "antiferromagnetic", "net_spin_moment_μB_per_formula_unit": 0.0, "largest_atomic_spin_moment_μB": 0.88}, "structure": {"cell": {"a": 4.638, "b": 5.362, "c": 2.954}, "sites": [["Mn", "2a", 0, 0, 0], ["B", "4g", 0.1659, 0.3698, 0], ["B", "4g", 0.2343, 0.6841, 0]], "relaxed_in": "LAK", "starting_structure": "a calculated one from the Materials Project", "before_relaxation": {"space_group": "P2_1/c", "cell": {"a": 5.422, "b": 5.327, "c": 5.455, "beta": 114.82}, "sites": [["Mn", "4e", 0.2287, 0.0006, 0.2223], ["B", "4e", 0.1352, 0.6871, 0.362], ["B", "4e", 0.1707, 0.1299, 0.8244], ["B", "4e", 0.3367, 0.6293, 0.1582], ["B", "4e", 0.3706, 0.1814, 0.6255]]}}, "notes_on_the_results": {"notes": ["Relaxed MnB₄: space group Pnnm, 10 atoms in the primitive cell, 7.35 Å³ per atom, 4.44 g/cm³", "The crystal began in space group P2_1/c with 20 atoms in the primitive cell, and ended within 0.03 Å of this higher symmetry.", "Neighbours: Mn has 12 B at 2.01 to 2.25 Å. B1 has 5 B at 1.72 to 2.08 Å and 3 Mn (1 at 2.13 and 2 at 2.25 Å). B2 has 4 B (1 at 1.72, 2 at 1.84 and 1 at 1.88 Å) and 3 Mn (1 at 2.01 and 2 at 2.16 Å). The shortest Mn–Mn distance is 2.95 Å.", "DFT ends in this structure both from the starting structure and from a learned potential's guess.", "Formation energy: −0.099 eV per atom, from antiferromagnetic δ-Mn (space group Im-3m, not its usual form) and α-rhombohedral B (space group R-3m).", "Magnetism: antiferromagnetic, with no net moment. Spins are parallel out to 2.95 Å, and opposed in all of the Mn–Mn pairs at 3.84 Å and in none at 4.64 Å. The spins form alternating (010) layers, 2.7 Å apart. The moments within atomic spheres, whose radii are about 0.4 of each atom's shortest bond and so grow with it, are Mn ±0.88 μB.", "This is the lowest state found from 27 collinear starts. On one structure close to the final one, rougher runs with fewer k-points give the states these energies in meV per Mn, by the share of Mn–Mn pairs that are opposed: this order (none at 2.95 Å, all at 3.84 Å and none at 4.64 Å), −21; none at 2.95 Å, half at 3.84 Å and none at 4.64 Å, −10.7; none at 2.95 Å, half at 3.84 Å and all at 4.64 Å, −9.5; parallel, 0; all at 2.95 Å, half at 3.84 Å and none at 4.64 Å, +137. With each relaxed and with the full k-points, this state lies 21 meV per Mn below parallel spins. The list leaves out further states, from +51 up.", "Band gap (LAK): none, so it is a metal. Its electrons could fill whole bands, but these overlap the next by at least 1.59 eV. The density of states at the Fermi level, averaged over about 0.1 eV, is 0.05 per eV per atom."]}, "run_times": {"this_calculation": ["VASP, LAK single point, 5 runs (20 atoms, light settings): from 5.2 min (32 k-points, spin-polarised) to 7.2 min (180 k-points, spin-polarised) on 4 vCPUs (AMD EPYC), summing to 31 min.", "VASP, LAK single point, 31 runs: from 3.0 min (20 atoms, 180 k-points, spin-polarised, light settings) to 79 min (20 atoms, 150 k-points, spin-polarised, light settings) on 16 vCPUs, summing to 8.4 h.", "The learned potential PET-OMat, finite-difference Hessian to precondition DFT's relaxation, 12 runs: from 9 s (20 atoms) to 24 s (40 atoms) on 4 vCPUs, summing to 2.6 min.", "VASP, LAK relaxation, 6 runs (20 atoms): from 5.6 min (56 k-points, 4 steps) to 42 min (120 k-points, spin-polarised, 9 steps) on 16 vCPUs (AMD EPYC), summing to 2.7 h.", "VASP, LAK relaxation, 6 runs (spin-polarised): from 7.6 min (20 atoms, 300 k-points, 3 steps) to 2.4 h (40 atoms, 75 k-points, 10 steps) on 32 vCPUs, summing to 5.8 h.", "VASP, LAK single point with band energies (10 atoms, 600 k-points, bands at 395 k-points, spin-polarised): 11 min on 16 vCPUs (AMD EPYC).", "Together these used 367 vCPU-hours."]}}